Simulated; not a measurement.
{"formula": "ScHfIr6", "space_group": "P4/mmm", "property": "electric field gradients and quadrupole couplings", "method": {"name": "r²SCAN", "program": "dft", "known_error": "These runs use's own PAW data, which differ from the ground state's."}, "notes": ["The gradients are for atoms at rest. Vzz is the tensor's principal value of largest size. A coupling is the size of eQVzz/h, for the isotope's tabulated quadrupole moment Q (Stone, IAEA, INDC(NDS)-0833, 2021). A site's number counts its element's sites in the structure's order.", "Spin–orbit coupling is left out, which can move the gradients at and beside Hf and Ir. In our tests it moved some heavy elements' by next to nothing, and Bi's in Bi₂Se₃ by over half."], "caution": "Some of these results are doubtful; see the notes after them.", "values": {"sites": {"Sc": {"Vzz_1e21_V_per_m2": 0.02}, "Hf": {"Vzz_1e21_V_per_m2": null}, "Ir1": {"Vzz_1e21_V_per_m2": -4.55, "asymmetry": 0.03, "Vzz_axis": "along c", "isotope": "191Ir", "quadrupole_coupling_size_MHz": 89.7, "highest_NQR_line_MHz": 44.9}, "Ir2": {"Vzz_1e21_V_per_m2": -4.82, "asymmetry": 0.01, "Vzz_axis": "at right angles to c", "isotope": "191Ir", "quadrupole_coupling_size_MHz": 95.1, "highest_NQR_line_MHz": 47.6}}}, "structure": {"cell": {"a": 5.56, "c": 3.929}, "sites": [["Sc", "1a", 0, 0, 0], ["Hf", "1c", 0.5, 0.5, 0], ["Ir", "2f", 0, 0.5, 0], ["Ir", "4k", 0.2491, 0.2491, 0.5]], "relaxed_in": "r²SCAN", "starting_structure": "a guess, made by putting other elements into another crystal's structure, and relaxing or resizing it with learned potentials"}, "ground_state": {"method": "r²SCAN", "program": "dft", "energy_above_hull_meV_per_atom": 8, "magnetic_order": "none"}, "notes_on_the_results": {"notes": ["In 10²¹ V/m², Vzz comes out as −0.17 (asymmetry 0.00) at Hf. That isn't given as a value, since it changes much with the k-points.", "By Löwdin's projections in the DFT code, Ir1's d orbitals hold 7.94 electrons, and dxy + dx²−y² − (dxz + dyz)/2 − dz² is +0.13, with z along the axis of Vzz; Ir2's d orbitals hold 7.94 electrons, and dxy + dx²−y² − (dxz + dyz)/2 − dz² is +0.13, with z along the axis of Vzz. These counts move charge from anions to cations, so they compare only between sites with like neighbours, and to about 0.03 electron. A positive imbalance makes Vzz more positive, but uneven p orbitals, which aren't counted, often outweigh it.", "The gradient at Ir1 and Ir2 is less sure than the known error says.", "At Sc, a coarser mesh of k-points may change the gradient by up to a quarter, or by 0.04 × 10²¹ V/m² where it is small.", "At Sc the asymmetry comes out as 0.00, and 45Sc's coupling and highest NQR line as 0.084 and 0.018 MHz. Only Vzz is given as a value, and it shows only that the gradient is near zero, since in a metal so small a one may be mostly the k-mesh's noise."]}, "run_times": {"this_property": ["r²SCAN single point with electric field gradients (8 atoms, 3,328 k-points): 2.0 min on 4 vCPUs (Intel Xeon).", "r²SCAN single point with electric field gradients on a coarser k-mesh as a check (8 atoms, 1,408 k-points): 27 s on 4 vCPUs (Intel Xeon).", "r²SCAN single point (8 atoms, 784 k-points): 26 s on 4 vCPUs (AMD EPYC).", "Together these used 11 vCPU-minutes."]}}